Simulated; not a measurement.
{"formula": "La3Cu4Au2", "space_group": "C2/m", "property": "Bader charges", "method": {"name": "r²SCAN, with Bader's analysis of the density", "program": "our DFT code", "known_error": "In our tests on over 100 crystals, our DFT code's and VASP's mean charges of an element differed by 0.01 e in the median, and by about 0.3 e at most, in perchlorates, where our DFT code's match a calculation with all the electrons."}, "notes": ["Sites are numbered by element in the order of the structure's list, and are given only where an element's atoms differ by 0.05 e or more.", "A Bader charge is not an oxidation state: in a salt it's usually smaller, and in an alloy it also counts how the atoms share the space.", "Our own script averages the atoms' charges, and gives any maximum of the density on a bond between two like atoms of a non-metal or metalloid to those atoms.", "Electrons between the atoms, as in an electride, count as an atom's unless the density has a maximum there.", "The values leave out spin–orbit coupling."], "structure": {"cell": {"a": 10.956, "b": 4.413, "c": 8.617, "beta": 108.48}, "sites": [["La", "2a", 0, 0, 0], ["La", "4i", 0.3356, 0, 0.3303], ["Cu", "4i", 0.0532, 0, 0.3965], ["Cu", "4i", 0.2723, 0, 0.9509], ["Au", "4i", 0.3853, 0, 0.7228]], "relaxed_in": "r²SCAN", "starting_structure": "a calculated one from the Alexandria database"}, "values": {"mean_charges_e": {"La": 1.53, "Cu": -0.53, "Au": -1.23}, "charges_of_unlike_sites_e": {"Cu1": -0.47, "Cu2": -0.59}, "mean_basin_volumes_Å3": {"La": 22.3, "Cu": 18.9, "Au": 27.4}}, "ground_state": {"method": "r²SCAN", "program": "our DFT code", "energy_above_hull_meV_per_atom": 17, "magnetic_order": "none"}, "run_times": {"this_property": ["Our DFT code, r²SCAN single point with Bader charges (9 atoms, 480 k-points): 17 s on 16 vCPUs (AMD EPYC)."]}}